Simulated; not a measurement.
{"formula": "AgMn(IO3)3", "space_group": "P-1", "property": "band gap", "method": {"name": "HSE06, without phonons or spin–orbit coupling, but for the values that name the coupling", "program": "dft", "known_error": "We have no test on such magnets, and in our tests on 44 magnetic insulators of 3d metals HSE06 missed the measured gap by 0.7 eV on average."}, "notes": ["Excitations within a partly filled d shell can absorb light far below this gap.", "That is with the moments along c, and is only an estimate, since a magnet's band edges may be other states in the two methods.", "Coordinates of k are in the reciprocal axes of the conventional cell.", "The remaining notes are on the crystal's structure and ground state.", "r²SCAN+rVV10 can choose the wrong magnetic order, or give one to a crystal that really has none."], "values": {"band_gap_eV": 3.38, "gap_type": "indirect, but nearly direct", "valence_top_at": "zone-boundary point k = (0.5, 0.5, 0)", "conduction_bottom_at": "zone-boundary point k = (0, 0.5, 0)", "least_direct_gap_eV": 3.4, "least_direct_gap_at": "zone-boundary point k = (0, 0.5, 0)", "band_gap_with_spin_orbit_eV": 3.3}, "structure": {"cell": {"a": 7.904, "b": 10.073, "c": 10.985, "alpha": 78.52, "beta": 89.87, "gamma": 76.96}, "sites": [["Ag", "2i", 0.1194, 0.1004, 0.3394], ["Ag", "2i", 0.3579, 0.9049, 0.1583], ["Mn", "2i", 0.11, 0.1174, 0.8175], ["Mn", "2i", 0.3888, 0.8834, 0.6822], ["I", "2i", 0.0131, 0.4969, 0.7706], ["I", "2i", 0.1646, 0.7478, 0.939], ["I", "2i", 0.2012, 0.7473, 0.4357], ["I", "2i", 0.295, 0.251, 0.5404], ["I", "2i", 0.3432, 0.2483, 0.0438], ["I", "2i", 0.4926, 0.497, 0.2697], ["O", "2i", 0.0421, 0.2579, 0.137], ["O", "2i", 0.0573, 0.3341, 0.7134], ["O", "2i", 0.0835, 0.2612, 0.4646], ["O", "2i", 0.09, 0.8477, 0.0572], ["O", "2i", 0.0903, 0.8908, 0.3094], ["O", "2i", 0.138, 0.5422, 0.1111], ["O", "2i", 0.1945, 0.899, 0.8215], ["O", "2i", 0.2151, 0.4618, 0.863], ["O", "2i", 0.2156, 0.8595, 0.5441], ["O", "2i", 0.2848, 0.1329, 0.9519], ["O", "2i", 0.2975, 0.102, 0.6701], ["O", "2i", 0.3092, 0.4635, 0.3625], ["O", "2i", 0.334, 0.544, 0.6122], ["O", "2i", 0.4105, 0.147, 0.4368], ["O", "2i", 0.4137, 0.739, 0.3622], ["O", "2i", 0.4195, 0.1089, 0.1813], ["O", "2i", 0.4554, 0.6659, 0.787], ["O", "2i", 0.4513, 0.7444, 0.034]], "relaxed_in": "r²SCAN+rVV10", "starting_structure": "a measured one from the Crystallography Open Database"}, "ground_state": {"method": "r²SCAN+rVV10", "program": "dft", "energy_above_hull_meV_per_atom": 58, "band_gap_eV": 2.02, "band_gap_with_spin_orbit_eV": 1.93, "magnetic_order": "antiferromagnetic"}, "notes_on_the_results": {"notes": ["The gap with spin–orbit coupling is HSE06's, less the 0.08 eV that the coupling takes from the gap in r²SCAN+rVV10 on this structure."]}, "run_times": {"this_property": ["HSE06 single point with band energies (56 atoms, 6 k-points, bands at 8 k-points, spin-polarised): 4.8 min on 32 vCPUs (Intel Xeon)."]}}